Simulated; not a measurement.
{"formula": "NaPO3", "space_group": "P2_1/c", "property": "electric field gradients and quadrupole couplings", "method": {"name": "r²SCAN", "program": "dft", "known_error": "In our tests on 74 crystals, 83 quadrupole couplings of various elements lay typically 10% from the measured ones, and within 25% four times in five, though small ones can be far off."}, "notes": ["The gradients are for atoms at rest. Vzz is the tensor's principal value of largest size. A coupling is the size of eQVzz/h, for the isotope's tabulated quadrupole moment Q (Stone, IAEA, INDC(NDS)-0833, 2021). A site's number counts its element's sites in the structure's order.", "The remaining notes are on the crystal's structure and ground state.", "A real form can lie above another if it is made at high pressure or temperature. DFT can also misrank two forms, as r²SCAN puts rutile above anatase, and hcp Co above bcc.", "The gap in r²SCAN is typically 20 to 30% too narrow, by our tests."], "caution": "The crystal's structure or ground state is in some doubt; see the notes after the results.", "structure": {"cell": {"a": 6.947, "b": 6.165, "c": 13.726, "beta": 118.45}, "sites": [["Na", "4e", -0.0011, 0.1296, 0.1294], ["Na", "4e", 0.255, 0.1202, 0.493], ["P", "4e", 0.2227, 0.6364, 0.2152], ["P", "4e", 0.4275, 0.6259, 0.6093], ["O", "4e", 0.0731, 0.7071, 0.7279], ["O", "4e", 0.1259, 0.0171, 0.6198], ["O", "4e", 0.238, 0.0258, 0.0554], ["O", "4e", 0.3477, 0.5073, 0.3302], ["O", "4e", 0.4268, 0.7369, 0.7159], ["O", "4e", 0.4528, 0.7057, 0.039]], "relaxed_in": "r²SCAN", "starting_structure": "a measured one from the Crystallography Open Database"}, "values": {"sites": {"Na1": {"Vzz_1e21_V_per_m2": 1.11, "asymmetry": 0.28, "Vzz_axis": "at 82° to its shortest bond (to O)", "isotope": "23Na", "quadrupole_coupling_size_MHz": 2.8, "highest_NQR_line_MHz": 1.42}, "Na2": {"Vzz_1e21_V_per_m2": 1.26, "asymmetry": 0.4, "Vzz_axis": "at 87° to its shortest bond (to O)", "isotope": "23Na", "quadrupole_coupling_size_MHz": 3.16, "highest_NQR_line_MHz": 1.62}, "P1": {"Vzz_1e21_V_per_m2": -7.92, "asymmetry": 0.59}, "P2": {"Vzz_1e21_V_per_m2": -7.9, "asymmetry": 0.6}, "O1": {"Vzz_1e21_V_per_m2": 7.51, "asymmetry": 0.3, "isotope": "17O", "quadrupole_coupling_size_MHz": 4.65, "highest_NQR_line_MHz": 1.37}, "O2": {"Vzz_1e21_V_per_m2": 7.79, "asymmetry": 0.17, "isotope": "17O", "quadrupole_coupling_size_MHz": 4.82, "highest_NQR_line_MHz": 1.44}, "O3": {"Vzz_1e21_V_per_m2": 7.76, "asymmetry": 0.16, "isotope": "17O", "quadrupole_coupling_size_MHz": 4.8, "highest_NQR_line_MHz": 1.43}, "O4": {"Vzz_1e21_V_per_m2": 13.6, "asymmetry": 0.44, "isotope": "17O", "quadrupole_coupling_size_MHz": 8.42, "highest_NQR_line_MHz": 2.44}, "O5": {"Vzz_1e21_V_per_m2": 12.7, "asymmetry": 0.61, "isotope": "17O", "quadrupole_coupling_size_MHz": 7.84, "highest_NQR_line_MHz": 2.21}, "O6": {"Vzz_1e21_V_per_m2": 7.61, "asymmetry": 0.24, "isotope": "17O", "quadrupole_coupling_size_MHz": 4.71, "highest_NQR_line_MHz": 1.4}}}, "ground_state": {"method": "r²SCAN", "program": "dft", "energy_above_hull_meV_per_atom": 10, "magnetic_order": "none"}, "notes_on_the_results": {"notes": ["The remaining notes are on the crystal's structure and ground state.", "The crystal lies 10 meV per atom above another structure of this formula, one from the Materials Project in space group P-1."]}, "run_times": {"this_property": ["r²SCAN single point with electric field gradients (40 atoms, 72 k-points): 18 s on 16 vCPUs (Intel Xeon)."]}}